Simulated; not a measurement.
{"formula": "FeNi12As3", "space_group": "P4/mmm", "property": "electric field gradients and quadrupole couplings", "method": {"name": "r²SCAN", "program": "our DFT code", "known_error": "In our tests on 74 crystals, none a known magnet or with a U, 83 quadrupole couplings lay typically 10% from the measured ones, but small ones can be far off, and in four salts with nearly degenerate d orbitals Fe's Mössbauer splittings were mostly 1.6 to 3 times too large."}, "notes": ["The gradients are for atoms at rest. Vzz is the tensor's principal value of largest size. A coupling is the size of eQVzz/h, for the isotope's tabulated quadrupole moment Q (Stone, IAEA, INDC(NDS)-0833, 2021). A site's number counts its element's sites in the structure's order.", "The gradients are those of the magnetic state, whose order, uneven filling of the orbitals or slight distortion can give a site a gradient or an asymmetry that the structure's symmetry forbids. Where it makes a site's atoms differ, the largest is given. An NQR line leaves out the hyperfine field of that order, which would split it.", "The remaining notes are on the crystal's structure and ground state.", "r²SCAN puts the magnetic metals Cr, Fe and Co too low in energy beside many of their compounds, so one that has been made can seem unstable, most of all where that element is among its competing phases.", "r²SCAN can give a metal moments that are too large, or that the real one lacks, and can choose the wrong order."], "caution": "Some of these results are doubtful; see the notes after them.", "values": {"sites": {"Fe": {"Vzz_1e21_V_per_m2": 1.1, "asymmetry": 0.0}, "Ni1": {"Vzz_1e21_V_per_m2": -0.07, "asymmetry": 0.0, "isotope": "61Ni", "quadrupole_coupling_size_MHz": 0.286, "highest_NQR_line_MHz": 0.143}, "Ni2": {"Vzz_1e21_V_per_m2": -5.17, "asymmetry": 0.0, "isotope": "61Ni", "quadrupole_coupling_size_MHz": 20.3, "highest_NQR_line_MHz": 10.1}, "Ni3": {"Vzz_1e21_V_per_m2": -4.54, "asymmetry": 0.0, "isotope": "61Ni", "quadrupole_coupling_size_MHz": 17.8, "highest_NQR_line_MHz": 8.89}, "Ni4": {"Vzz_1e21_V_per_m2": -2.18, "asymmetry": 0.42, "isotope": "61Ni", "quadrupole_coupling_size_MHz": 8.55, "highest_NQR_line_MHz": 4.4}, "Ni5": {"Vzz_1e21_V_per_m2": -5.15, "asymmetry": 0.07, "isotope": "61Ni", "quadrupole_coupling_size_MHz": 20.2, "highest_NQR_line_MHz": 10.1}, "As1": {"Vzz_1e21_V_per_m2": 0.59, "asymmetry": 0.0, "Vzz_axis": "along c", "isotope": "75As", "quadrupole_coupling_size_MHz": 4.4, "highest_NQR_line_MHz": 2.2}, "As2": {"Vzz_1e21_V_per_m2": 1.5, "asymmetry": 0.0, "Vzz_axis": "along c", "isotope": "75As", "quadrupole_coupling_size_MHz": 11.2, "highest_NQR_line_MHz": 5.62}}}, "structure": {"cell": {"a": 3.544, "c": 14.23}, "sites": [["Fe", "1a", 0, 0, 0], ["Ni", "1c", 0.5, 0.5, 0], ["Ni", "1d", 0.5, 0.5, 0.5], ["Ni", "2h", 0.5, 0.5, 0.2497], ["Ni", "4i", 0, 0.5, 0.122], ["Ni", "4i", 0, 0.5, 0.3744], ["As", "1b", 0, 0, 0.5], ["As", "2g", 0, 0, 0.2478]], "relaxed_in": "r²SCAN", "starting_structure": "a calculated one from the Alexandria database"}, "ground_state": {"method": "r²SCAN", "program": "our DFT code", "energy_above_hull_meV_per_atom": 59, "magnetic_order": "ferromagnetic", "kind_of_order_is_decided_in_this_method": false}, "notes_on_the_results": {"notes": ["At As1, a coarser mesh of k-points changes the gradient by 12%.", "By Löwdin's projections, As1's p orbital along the axis of Vzz holds 1.26 electrons, and the two across it 1.26 each on average; As2's p orbital along the axis of Vzz holds 1.27 electrons, and the two across it 1.28 each on average. These counts move charge from anions to cations, so they compare only between sites with like neighbours, and to about 0.03 electron. In our tests an imbalance of under 0.2 electron followed the gradient poorly.", "The gradient at Ni1, Ni2, Ni3, Ni4 and Ni5 is less sure than the known error says. In our repeats of gradients over 0.3 × 10²¹ V/m² that passed our other checks, our DFT code's and VASP's sizes differed by over a quarter at 17 of 48 sites of Ni and 12 of 44 of Ir, against 4% of all others.", "At Fe, Ni1, Ni2, Ni3, Ni4 and Ni5, a coarser mesh of k-points may change the gradient by up to a quarter, or by 0.04 × 10²¹ V/m² where it is small.", "The remaining notes are on the crystal's structure and ground state.", "The magnetic order is undecided, since the lowest states are too close to rank with confidence."]}, "run_times": {"this_property": ["Our DFT code, r²SCAN single point with electric field gradients, 2 runs (16 atoms, spin-polarised): 81 s (484 k-points) and 3.2 min (972 k-points) on 16 vCPUs (Intel Xeon).", "Our DFT code, r²SCAN single point (16 atoms, 1,352 k-points, spin-polarised): 3.8 min on 16 vCPUs (Intel Xeon).", "Together these used 2.2 vCPU-hours."]}}